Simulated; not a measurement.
{"formula": "Nb2VB6", "space_group": "P6/mmm", "property": "relaxed structure and formation energy", "method": {"name": "r²SCAN", "program": "dft", "known_error": "On alloys and other crystals with few anions or none in our tests, it missed measured formation enthalpies by 0.05 eV per atom and volumes by 1.5% on average. Its competing phases and elements may have used any of our builds. Put on one zero, their energies agreed within 0.13 meV per atom in nine of ten, but about one magnetic run in fifty ended in another state."}, "notes": ["A learned potential took the relaxation's first steps, and DFT finished it. No distortion of lower symmetry was looked for, except any that an order of spins or orbitals brings, so the crystal may be unstable against one.", "The hull is built from a list of measured and predicted phases of these elements, in the same method. Most of those were relaxed by a learned potential and then loosely by DFT, which in a few left the potential's cell as it was.", "In our tests the cohesive energies of 22 transition metals missed by 0.4 eV per atom on average, and a compound carries its elements' errors in proportion.", "The states at the Fermi level are averaged over about 0.1 eV.", "A label such as B1 counts that element's sites, in the structure's order.", "The formation energy is relative to bcc Nb, bcc V and α-rhombohedral B."], "structure": {"cell": {"a": 3.066, "c": 9.666}, "sites": [["Nb", "2e", 0, 0, 0.3261], ["V", "1a", 0, 0, 0], ["B", "2d", "1/3", "2/3", 0.5], ["B", "4h", "1/3", "2/3", 0.1532]], "relaxed_in": "r²SCAN", "before_relaxation": {"source": "a calculated one, made by putting other elements into a structure from the Materials Project or the Crystallography Open Database and relaxing it with the learned potential PET-OMat", "space_group": "P6/mmm", "cell": {"a": 3.075, "c": 9.727}, "sites": [["Nb", "2e", 0, 0, 0.3252], ["V", "1a", 0, 0, 0], ["B", "2d", "1/3", "2/3", 0.5], ["B", "4h", "1/3", "2/3", 0.1533]]}}, "values": {"formation_energy_eV_per_atom": -0.751, "energy_above_hull_meV_per_atom": 14, "cohesive_energy_eV_per_atom": 6.83, "band_gap_eV": 0.0, "states_at_fermi_level_per_eV_per_atom": 0.35, "unenhanced_sommerfeld_coefficient_mJ_per_K2_per_mol_of_atoms": 0.83, "density_g_per_cm3": 6.36, "volume_Å3_per_atom": 8.74, "magnetic_order": "none", "dimensions_of_bonding": 3, "is_polar": false, "nearest_neighbours_Å": {"B–B": 1.77, "V–B": 2.31, "Nb–B": 2.43}, "neighbours": {"Nb": "12 B (6 at 2.43 and 6 at 2.44 Å), 7 Nb (6 at 3.07 and 1 at 3.36 Å) and 1 V at 3.15 Å", "V": "12 B at 2.31 Å, 6 V at 3.07 Å and 2 Nb at 3.15 Å", "B1": "3 B at 1.77 Å and 6 Nb at 2.44 Å", "B2": "3 B at 1.77 Å, 3 V at 2.31 Å and 3 Nb at 2.43 Å"}, "lowest_mixture_of_other_formulas": [{"formula": "Nb5B12", "space_group": "R-3m", "share_of_atoms": 0.7, "formation_energy_eV_per_atom": -0.719, "structure_is_from": "our own calculations"}, {"formula": "V3B4", "space_group": "P-4m2", "share_of_atoms": 0.259, "formation_energy_eV_per_atom": -0.882, "structure_is_from": "our own calculations"}, {"formula": "Nb2B3", "space_group": "Cmcm", "share_of_atoms": 0.041, "formation_energy_eV_per_atom": -0.819, "structure_is_from": "the Materials Project"}], "energy_above_that_mixture_meV_per_atom": 14}, "notes_on_the_results": {"notes": ["Another structure of this formula, one from Alexandria in space group P6/mmm too but with its atoms arranged differently, lies 7 meV per atom above the crystal.", "No lower state came from starting with parallel or opposed spins."]}, "run_times": {"relaxation_and_ground_state": ["The learned potential PET-OMat, first guess at the structure, which DFT may not use (9 atoms): 10 s on 4 vCPUs (AMD EPYC).", "r²SCAN single point, 9 runs: from 3 s (9 atoms, 576 k-points, light settings) to 44 s (18 atoms, 288 k-points, spin-polarised, light settings) on 4 vCPUs, summing to 2.3 min.", "r²SCAN relaxation (9 atoms, 576 k-points, 6 steps): 13 s on 4 vCPUs (Intel Xeon).", "r²SCAN single point with band energies (9 atoms, 676 k-points, bands at 212 k-points): 10 s on 4 vCPUs (Intel Xeon 6975P-C).", "Together these used 11 vCPU-minutes."]}}